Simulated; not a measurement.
{"formula": "RbBr", "space_group": "Fm-3m", "property": "sound speeds, the Debye temperature, and rough estimates of the thermal conductivity", "method": {"name": "Christoffel's equation for sound, starting from the crystal as relaxed in r²SCAN", "program": "dft", "run_in": "r²SCAN", "by_quantity": ["Debye temperature, longitudinal speed of sound, transverse speed of sound: r²SCAN, from the elastic constants"], "in_general": "The elastic constants, from strained cells in the ground state's own method, give the speeds and the Debye temperature. Cahill's model gives the conductivity of a glass, and Slack's formula a rough one for the crystal, with no scattering calculated and the anharmonicity guessed from Poisson's ratio. In our test on 51 measured crystals, with r²SCAN's elastic constants, Slack's was typically off by a factor of 2.6, either way. The ground state's own program gives the stresses. Our own scripts fit the elastic constants to them, and apply the published formulas."}, "structure": {"cell": {"a": 6.926}, "sites": [["Rb", "4a", 0, 0, 0], ["Br", "4b", 0.5, 0.5, 0.5]], "relaxed_in": "r²SCAN", "starting_structure": "a measured one from the Crystallography Open Database"}, "values": {"longitudinal_sound_speed_of_a_polycrystal_in_km/s": 2.66, "shear_sound_speed_of_a_polycrystal_in_km/s": 1.46, "Debye_mean_of_the_sound_speeds_in_km/s": 1.55, "highest_sound_speed_in_any_direction_in_km/s": 3.23, "lowest_sound_speed_in_any_direction_in_km/s": 1.1, "acoustic_impedance_of_a_polycrystal_in_MRayl": 8.8, "Debye_temperature_from_the_elastic_constants_in_K": 133, "least_lattice_thermal_conductivity_at_300_K_by_Cahill's_model_in_W/(m_K)": 0.26, "lattice_thermal_conductivity_at_300_K_by_Slack's_formula_in_W/(m_K)": 1.6}, "notes_on_the_results": {"notes": ["Sound, from the elastic constants by the DFT code's r²SCAN: in a polycrystal 2.66 km/s lengthwise and 1.46 in shear, from a bulk modulus of 14.0 GPa, a shear modulus of 7.1 GPa and a density of 3.31 g/cm³. Its acoustic impedance is 8.8 MRayl.", "The three waves' speeds in km/s are 3.23, 1.10 and 1.10 along a. Over all directions they range from 1.10 to 3.23.", "Debye temperature: 133 K, from a mean speed of 1.55 km/s, which is over the single crystal's directions and weights the slowest waves most.", "Cahill's model gives 0.26 W/(m K) at 300 K for the conductivity that its lattice would have as a glass, which is roughly the least that it could have.", "Slack's formula gives 1.6 W/(m K) at 300 K, for 2 atoms in the primitive cell and a Grüneisen parameter of 1.68, which is only guessed from Poisson's ratio, 0.28. No scattering of phonons was calculated."]}, "run_times": {"this_calculation": ["r²SCAN relaxation in a fixed cell for the elastic constants, 2 runs (2 atoms, 6×6×6 k-mesh, 1 step): 3 s each on 4 vCPUs (Intel Xeon)."]}}